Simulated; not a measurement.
{"formula": "Ti6SnSb", "space_group": "Amm2", "property": "Mössbauer parameters", "of": {"nucleus": "121Sb"}, "method": {"name": "r²SCAN", "program": "dft", "known_error": "In our tests its isomer shifts missed 16 measured ones by 0.5 mm/s on average, and its quadrupole couplings missed 83 measured ones of various elements, three of them Sb's, by 10% in the median."}, "notes": ["The parameters are for atoms at rest. Velocities are for the γ ray of 37.13 keV. The coupling is eQVzz, for the ground level's tabulated quadrupole moment Q of −543 mb (Stone, IAEA, INDC(NDS)-0833, 2021).", "The hyperfine field rests on the calculated magnetic order, leaves out its orbital and dipolar parts, and isn't given as a value. At Sb in Pd₂MnSb it was 15% too large (Phys. Rev. C 13, OSTI 7362589).", "The isomer shift is against InSb, from the density at the nucleus by a straight line that is fitted to the measured shifts of 16 sites. In our tests that line put InSb itself at +0.47 mm/s, and not at zero. How well it ranks similar crystals hasn't been tested.", "Spin–orbit coupling is left out, which can move the gradients at and beside Sn and Sb. In our tests it moved some heavy elements' by next to nothing, and Bi's in Bi₂Se₃ by over half.", "The gradients are those of the magnetic state, whose order, uneven filling of the orbitals or slight distortion can give a site a gradient or an asymmetry that the structure's symmetry forbids.", "The remaining notes are on the crystal's structure and ground state.", "r²SCAN can give a metal moments that are too large, or that the real one lacks, and can choose the wrong order."], "caution": "The crystal's structure or ground state is in some doubt; see the notes after the results.", "values": {"sites": {"Sb": {"isomer_shift_mm_per_s": 2.74, "quadrupole_coupling_mm_per_s": -1.61, "Vzz_1e21_V_per_m2": 3.67, "asymmetry": 0.55, "Vzz_axis": "along b (towards a neighbouring Ti)", "contact_hyperfine_field_T": null}}}, "structure": {"cell": {"a": 4.729, "b": 6.215, "c": 9.719}, "sites": [["Ti", "2a", 0, 0, 0], ["Ti", "2b", 0.5, 0, 0.2589], ["Ti", "4d", 0, 0.232, 0.7229], ["Ti", "4e", 0.5, 0.2341, 0.5369], ["Sn", "2a", 0, 0, 0.4591], ["Sb", "2b", 0.5, 0, 0.7993]], "relaxed_in": "r²SCAN", "starting_structure": "a calculated one from the Alexandria database"}, "ground_state": {"method": "r²SCAN", "program": "dft", "energy_above_hull_meV_per_atom": 10, "magnetic_order": "antiferromagnetic"}, "notes_on_the_results": {"notes": ["At Sb the calculation gives a contact hyperfine field of size 3.0 T.", "By Löwdin's projections, Sb's valence shell holds 1.51 s and 3.90 p electrons, of which the p orbital along the axis of Vzz holds 1.29 electrons, and the two across it 1.31 each on average. These counts move charge from anions to cations, so they compare only between sites with like neighbours, and to about 0.03 electron. In our tests an imbalance of under 0.2 electron followed the gradient poorly. In a few test crystals an s electron was worth about −19 mm/s of shift, and a p electron +1.", "The remaining notes are on the crystal's structure and ground state.", "Another structure of this formula, one from OQMD in space group Pm-3, lies 6 meV per atom below the crystal."]}, "run_times": {"this_property": ["r²SCAN single point with electric field gradients, 2 runs (16 atoms, spin-polarised): 96 s (320 k-points) and 2.6 min (700 k-points) on 16 vCPUs (AMD EPYC).", "r²SCAN single point (16 atoms, 320 k-points, spin-polarised): 1.7 min on 16 vCPUs (AMD EPYC).", "Together these used 95 vCPU-minutes."]}}